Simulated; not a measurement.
{"formula": "LaTi2Al20", "space_group": "Fd-3m", "property": "sound speeds, the Debye temperature, and rough estimates of the thermal conductivity", "method": {"name": "Christoffel's equation for sound, starting from the crystal as relaxed in revPBE", "program": "dft", "run_in": "revPBE", "by_quantity": ["Debye temperature, longitudinal speed of sound, transverse speed of sound: revPBE, from the elastic constants"], "in_general": "The elastic constants, from strained cells in the ground state's own method, give the speeds and the Debye temperature. Cahill's model gives the conductivity of a glass, and Slack's formula a rough one for the crystal, with no scattering calculated and the anharmonicity guessed from Poisson's ratio. In our test on 51 measured crystals, with r²SCAN's elastic constants, Slack's was typically off by a factor of 2.6, either way. The ground state's own program gives the stresses. Our own scripts fit the elastic constants to them, and apply the published formulas."}, "values": {"longitudinal_sound_speed_of_a_polycrystal_in_km/s": 7.13, "shear_sound_speed_of_a_polycrystal_in_km/s": 4.32, "Debye_mean_of_the_sound_speeds_in_km/s": 4.77, "highest_sound_speed_in_any_direction_in_km/s": 7.3, "lowest_sound_speed_in_any_direction_in_km/s": 4.03, "acoustic_impedance_of_a_polycrystal_in_MRayl": 22.5, "Debye_temperature_from_the_elastic_constants_in_K": 545, "least_lattice_thermal_conductivity_at_300_K_by_Cahill's_model_in_W/(m_K)": 1.07, "lattice_thermal_conductivity_at_300_K_by_Slack's_formula_in_W/(m_K)": null}, "structure": {"origin_choice": 2, "cell": {"a": 14.83}, "sites": [["La", "8a", 0.125, 0.125, 0.125], ["Ti", "16d", 0.5, 0.5, 0.5], ["Al", "16c", 0, 0, 0], ["Al", "48f", 0.4871, 0.125, 0.125], ["Al", "96g", 0.0591, 0.0591, 0.3258]], "relaxed_in": "revPBE", "starting_structure": "a measured one from the Crystallography Open Database"}, "notes_on_the_results": {"notes": ["Sound, from the elastic constants by the DFT code's revPBE: in a polycrystal 7.13 km/s lengthwise and 4.32 in shear, from a bulk modulus of 81.7 GPa, a shear modulus of 58.9 GPa and a density of 3.15 g/cm³. Its acoustic impedance is 22.5 MRayl.", "The three waves' speeds in km/s are 6.89, 4.53 and 4.53 along a. Over all directions they range from 4.03 to 7.30.", "Debye temperature: 545 K, from a mean speed of 4.77 km/s, which is over the single crystal's directions and weights the slowest waves most.", "Cahill's model gives 1.07 W/(m K) at 300 K for the conductivity that its lattice would have as a glass, which is roughly the least that it could have.", "In revPBE it is a metal, whose electrons carry and scatter heat, so Slack's estimate is left out."]}, "run_times": {"this_calculation": ["revPBE relaxation in a fixed cell for the elastic constants, 2 runs (46 atoms, 7×7×7 k-mesh): 81 s (4 steps) and 84 s (5 steps) on 16 vCPUs (AMD EPYC)."]}}